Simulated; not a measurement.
{"fragment": "CH3", "formula": "CH3", "covered_by": "Ru*, 16 in the cell, or 16.5 a nm²", "face": "CsCl-type RuSi(110)", "about": "Part of a network of reactions for the thermal atomic layer deposition of RuSi on itself. The slab was cut from the crystal at rev-vdW-DF2's lattice (a = 2.931 Å), and is 6.3 Å thick, with its lowest 50% of atoms held and Ru and Si outermost. In rev-vdW-DF2 it had the lowest surface energy of 8 endings of 5 low-index faces that aren't polar, each in its smallest cell, at chemical potentials midway between those of the film's equilibria with its two neighbouring solids. In rev-vdW-DF2's tests of this slab with Cl, CO and an adatom, a finer k-mesh than the energies' moved an energy of adsorption by up to 0.03 eV (1.5%), a wider cell (where the site was the same) by 0.02 eV (1.1%), and more held layers by 0.04 eV (2.2%), where the percentages are of those energies' mean size. The film is taken to be this form of the crystal, though it may grow in another, or be amorphous.", "method": "Plane-wave PAW DFT in our DFT code. rev-vdW-DF2 made the structures and vibrations, from starts that learned potentials proposed, and r²SCAN+rVV10, optB88-vdW and RPBE are single points on those structures. optB88-vdW is close kin to rev-vdW-DF2, so their agreement shows little. RPBE has no dispersion, so it binds large fragments too weakly, to the slab and to each other. A star marks what is adsorbed. Energies are electronic, with no zero-point energy unless they say so. PET-MAD ran with D3 dispersion. The slab is Ru32Si32, with its lowest 32 atoms held, in a cell of 0.97 nm² by 25 Å, with a dipole correction. Its k-mesh is 2×2 shifted for structures and 3×3 for energies, which are extrapolated from a Gaussian smearing of 0.2 eV. Each energy had a search for lower electronic states. rev-vdW-DF2's also tested for a magnet, and the other methods have spin only where it found one. But r²SCAN+rVV10, which favours magnets, was tried with spin on this layer in any case. In a bond or a structure the slab's atoms are marked (s) and the layer's (l), and z is from the slab's highest atom under the layer alone. Atoms count as bonded within 1.22 times the sum of their covalent radii plus 0.1 Å, and hollows of different stacking aren't told apart. Wavenumbers are with the slab held still, so by the reduced mass the stretch of a bond to one of its atoms is too low, by up to about half where that atom is much the lighter. The layer is held still too, so the stretch of a heavy atom's bond to one of its light atoms can be several times too low. The layer serves as the surface. Its atoms stay near their places in the lowest arrangement found in which all touch the slab, and none of the slab's moves by over about 1.8 Å. Each energy is taken against that layer alone. Whatever the equation names is added to the whole layer. Whether such a layer would form, or last at a process's temperature, isn't tested here.", "the_layer_alone_in_rev-vdW-DF2": {"copies_by_their_bonds": {"Ru to 2 Ru and 2 Si": 8, "Ru to 2 Ru": 8}, "contacts_of_bonding_length_between_copies": {"Ru–Ru": 44}}, "known_errors": ["Against 9 binding energies of H, O and small molecules on Ru, Rh and Ir, derived from measurements, the mean absolute error was 0.33 eV (29% of the mean size) in rev-vdW-DF2, 0.49 (43%) in r²SCAN+rVV10, 0.33 (29%) in optB88-vdW and 0.29 (25%) in RPBE. In rev-vdW-DF2, all of them were too strong. RPBE's error is mostly that of NH₃ and two alkanes, which it binds too weakly or not at all. In rev-vdW-DF2, 7 differences between them of over 0.2 eV (0.61 on average) were 25% off, and 100% had the right sign. So rev-vdW-DF2 missed our pass mark (0.2 eV and 25%, with differences under 50% off and 85% right in sign). Trends between faces are barely tested. No measured case had a halogen, a precursor or a large ligand, or was on Mo or a compound.", "That check is of clean faces. Among spectators only two values were checked, water's binding among O on Ru and CO's barrier to burning among O on Rh (with 0.44 of a layer, against the measured 0.5), and the mean absolute error was 0.18 eV (20% of the mean size) in rev-vdW-DF2, 0.33 (37%) in r²SCAN+rVV10, 0.18 (21%) in optB88-vdW and 0.27 (30%) in RPBE. These are too few for a pass.", "A lower arrangement may exist. A fragment that is no step's reactant has seldom had such a start.", "Of 161 random states and tops on covered faces, a search twice as long from another seed found one lower by over 0.1 eV for 29 (18%), by 1.12 eV at most, and only a higher one for 25. It found one for 1 of the 2 that had none.", "In 14 random cases with no spin in the narrower cells, VASP's r²SCAN+rVV10 gave the saddles' heights over their two ends within 0.008 eV of this program's on average (1.0% of their mean size), and 0.04 eV at worst."], "search": "The learned potential PET-MAD relaxed 32 starts, and then 16 changes to the lowest. Another learned potential relaxed the lowest again, with more starts. DFT relaxed 4 of the proposed structures.", "reaction": "CH3(g) → CH3*", "its_energy_eV": {"covered": {"rev-vdW-DF2": -2.78, "r²SCAN+rVV10": -3.02, "optB88-vdW": -2.67, "RPBE": -2.17, "range": "0.85 eV, 32% of their mean size (0.35 eV without RPBE)", "signs": "agree"}, "clean": {"rev-vdW-DF2": -1.84, "r²SCAN+rVV10": -1.68, "optB88-vdW": -1.8, "RPBE": -1.34}}, "rise_from_the_clean_face_eV": {"rev-vdW-DF2": -0.94, "r²SCAN+rVV10": -1.34, "optB88-vdW": -0.87, "RPBE": -0.83, "range": "0.51 eV, 51% of their mean size (0.47 eV without RPBE)", "signs": "agree"}, "in_rev-vdW-DF2": {"bonded": "C to 2 Ru; H to 1 Ru", "bonded_on_the_clean_face": "C to 1 Ru", "bonds_to_the_slab_Å": {"C1–Ru(l)": [2.1, 2.27], "H4–Ru(l)": [1.9]}, "own_bonds_Å": {"C1–H2": 1.1, "C1–H3": 1.1, "C1–H4": 1.17}, "bader_charge_e": -0.21, "bader_charges_e": {"C1": -0.32, "H2": 0.05, "H3": 0.05, "H4": -0.0}, "work_function_eV": {"the_layer_alone": 5.37, "with_it": 4.99}, "wavenumbers_cm-1": "123 222 250 462 611 685 1193 1273 1417 2308 2923 2995", "structure_Å": "C1 0.00 0.00 4.13; H2 -0.59 0.74 4.70; H3 0.90 -0.30 4.69; H4 -0.67 -0.95 4.20; Ru(l) 0.70 0.99 2.42; Ru(l) -0.78 -1.11 2.31"}, "doubts": ["Some of these results are doubtful; see the notes after them."], "notes_on_the_results": {"doubts": ["CH3* had the program's warning on its electronic state: changed order, unconfirmed state.", "The layer alone has a moment in r²SCAN+rVV10 that differs from rev-vdW-DF2's by over 2 μB, so that energy may include the slab's own magnetism.", "The layer alone had the program's warning on its electronic state: lower energy magnetic state, saddle point, unconfirmed state."]}, "run_times": ["a search for a fragment's layers with the learned potential PET-MAD (84 atoms): 1,444 s on 16 vCPUs (AMD EPYC).", "anneals by molecular dynamics, and relaxations with a learned potential, and not DFT (80 atoms): 125 s on one shared H100.", "relaxations with a learned potential, and not DFT, 2 runs (80 to 84 atoms): 1 to 13 s each on one shared H100.", "rev-vdW-DF2 relaxation of a slab in our DFT code, 8 runs (80 to 84 atoms): 172 to 692 s each on 16 vCPUs (AMD EPYC, Intel Xeon).", "rev-vdW-DF2 single point on a slab in our DFT code, with a search for lower electronic states, 4 runs (80 to 84 atoms): 61 to 293 s each on 16 vCPUs (AMD EPYC, Intel Xeon).", "a search for a fragment's poses with the learned potential PET-MAD (84 atoms): 117 s on 16 vCPUs (AMD EPYC).", "r²SCAN+rVV10 single point on a slab in our DFT code, with a search for lower electronic states, 4 runs (80 to 84 atoms): 114 to 2,461 s each on 16 vCPUs (AMD EPYC, Intel Xeon).", "optB88-vdW single point on a slab in our DFT code, with a search for lower electronic states, 2 runs (80 to 84 atoms): 104 to 106 s each on 16 vCPUs (Intel Xeon).", "RPBE single point on a slab in our DFT code, with a search for lower electronic states, 2 runs (80 to 84 atoms): 57 to 98 s each on 16 vCPUs (Intel Xeon).", "rev-vdW-DF2 force constants of an adsorbate by finite differences in our DFT code (84 atoms): 336 s on 16 vCPUs (AMD EPYC)."]}